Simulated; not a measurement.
{"material": "Fe₃Ga", "family": "compounds of solder joints and wire bonds", "design": {"compound": "Fe3Ga", "pad": "Fe", "solder": "Ga"}, "formula": "Fe3Ga", "started_from": "a measured structure of the plain compound (Metallurgical Transactions A: Physical Metallurgy and Materials Science 15, 173, 1984; Crystallography Open Database 1525358)", "space_group_of_that_start": "Pm-3m", "method": "r²SCAN, at 0 K, with the cell and atoms relaxed and without spin–orbit coupling", "check_against_measurements": {"summary": "For plain compounds the change of volume passed its check against diffraction, where differences between two missed by 1.6 percentage points (root mean square, 106 crystals), or 2.1 for those of Fe and Co (19). Differences in the heat missed calorimetry's by 11 kJ for each mole of atoms on 44 crystals, and by 9 on 8 of Fe and Co. Young's modulus was compared with measurements on 15, one of them calculated in another structure, while Fe₃Al, tried later, gave no value. The energy above rivals is unchecked.", "properties": {"change of volume": {"bar": "met", "least_change_taken_as_resolved": "2.2 percentage points"}, "heat of reaction": {"bar": "missed, with an error in a change of 11 kJ for each mole of atoms, against a bar of 8 and 27 for predicting no change", "least_change_taken_as_resolved": "11.1 kJ/mol of atoms"}, "Young's modulus": {"bar": "missed, with an error in a ratio of a factor of 1.33, against a bar of 1.22 and 1.58 for predicting no change", "least_change_taken_as_resolved": "34%"}}}, "warnings": "The compound is in the lowest of the ordered structures that were tried, which isn't always the one that is known, and it may form only when hot or under pressure. Most measured compounds of Cu, Ni, Fe and Co give out more heat than is calculated, so a positive heat needn't mean that one doesn't form. The rivals are the elements and a list of binary compounds, calculated in the same way, with no solid solutions or ternary compounds. Phonons aren't tested.", "volume_change_on_forming_from_the_solid_elements_percent": -11.4, "heat_of_formation_kJ_per_mole_of_atoms": -12.19, "energy_above_its_rivals_kJ_per_mole_of_atoms": -7.2, "rivals_lowest_mixture_by_shares_of_the_atoms": {"Fe": 0.5, "FeGa": 0.5}, "largest_move_of_an_atom_on_relaxing_angstrom": 0.0, "largest_strain_of_the_cells_shape_percent": 0.0, "passes_the_test_of_stability": true, "test_of_stability": "On relaxing, no atom moves by over 0.6 Å and the cell's shape strains by at most 12%. The crystal also lies at most 5 kJ for each mole of atoms above its rivals, or, if the compound without additives already lies above its own rivals, at most 5 kJ more than that.", "volume_cubic_angstrom_per_atom": 12.069, "density_g_per_cm3": 8.161, "structure_before_relaxing": {"cell_angstrom": [[3.679, 0.0, 0.0], [0.0, 3.679, 0.0], [0.0, 0.0, 3.679]], "symbols": ["Fe", "Fe", "Fe", "Ga"], "fractional_positions": [[0.0, 0.5, 0.5], [0.5, 0.0, 0.5], [0.5, 0.5, 0.0], [0.0, 0.0, 0.0]]}, "structure_after_relaxing": {"cell_angstrom": [[3.6412, -0.0, -0.0], [-0.0, 3.6412, 0.0], [0.0, 0.0, 3.6412]], "symbols": ["Fe", "Fe", "Fe", "Ga"], "fractional_positions": [[0.0, 0.5, 0.5], [0.5, -0.0, 0.5], [0.5, 0.5, -0.0], [0.0, -0.0, -0.0]]}, "hill_moduli_GPa": {"young": 162.4, "bulk": 172.6, "shear": 60.5}, "elastic_constants_in_the_relaxed_structures_axes_GPa": [[195.5, 161.1, 161.1, 0.0, 0.0, 0.0], [161.1, 195.5, 161.1, -0.0, 0.0, 0.0], [161.1, 161.1, 195.5, 0.0, 0.0, -0.0], [0.0, -0.0, 0.0, 130.3, 0.0, 0.0], [0.0, 0.0, 0.0, 0.0, 130.3, 0.0], [0.0, 0.0, -0.0, 0.0, 0.0, 130.3]], "elasticity": "Voigt order xx, yy, zz, yz, xz, xy, with engineering shears, from stresses under strains of about 1% with the atoms relaxed. The moduli are Hill's means for random grains.", "moments_from_a_parallel_start_bohr_magnetons": [2.6, 2.6, 2.6, -0.17], "run_times": ["r²SCAN relaxation of the cell, 4 runs (4 atoms): 33 to 94 s each on 4 vCPUs (AMD EPYC).", "r²SCAN relaxation in a strained cell, 3 runs (4 atoms): 25 to 47 s each on 16 vCPUs (AMD EPYC)."]}